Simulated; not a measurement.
{"formula": "CaRh2O4", "space_group": "Pnma", "property": "dielectric response", "method": {"name": "r²SCAN perturbation theory, at 0 K", "program": "dft", "known_error": "In our tests against measurements, in r²SCAN, electronic permittivities over 5, in transition metals' compounds, were typically 16% too high (12 crystals), and static ones under 20 in those compounds were 13% off (10, mostly measured at room temperature)."}, "notes": ["In our tests on crystals that have gaps under 1.5 eV and no Pb or Bi, the electronic permittivity was up to 40% off.", "The indices and the reflectance, at normal incidence, hold well below the gap and above the vibrations, and the polarisability is by Clausius and Mossotti's relation. A single permittivity is a mean over directions, and the single index and the reflectance follow from the mean electronic permittivity. The principal indices are listed lowest first, and the birefringence is their spread.", "Tensors have x along a and y in the plane of a and b, and a Born tensor is that of the atom at its site's listed position, with a row for each direction of the field. An element's sites are numbered in the structure's order.", "The listed frequencies are harmonic, at Γ and transverse, with each degenerate set given once. Stability away from Γ wasn't calculated.", "The remaining notes are on the crystal's structure and ground state.", "In our tests on compounds of Rh, Ir, Pd, Pt or Au with oxygen or a halogen, the gap in r²SCAN was typically 30 to 50% narrower than HSE06's, which may itself be too wide."], "caution": "Some of these results are doubtful; see the notes after them.", "structure": {"cell": {"a": 9.027, "b": 3.116, "c": 10.775}, "sites": [["Ca", "4c", 0.2348, 0.25, 0.161], ["Rh", "4c", 0.0529, 0.25, 0.3838], ["Rh", "4c", 0.0911, 0.25, 0.9019], ["O", "4c", 0.0878, 0.25, 0.5733], ["O", "4c", 0.307, 0.25, 0.8323], ["O", "4c", 0.3818, 0.25, 0.5275], ["O", "4c", 0.4597, 0.25, 0.2888]], "relaxed_in": "r²SCAN", "starting_structure": "a measured one from the Crystallography Open Database"}, "values": {"static_permittivity": 12.9, "electronic_permittivity": 7.86, "ionic_permittivity": 5.0, "refractive_index": 2.8, "principal_refractive_indices": [2.708, 2.81, 2.889], "birefringence": 0.181, "reflectance_below_the_gap": 0.225, "electronic_polarisability_Å3_per_formula_unit": 12.6, "static_permittivity_tensor": [[12.7, 0, 0], [0, 12.8, 0], [0, 0, 13.0]], "electronic_permittivity_tensor": [[7.34, 0, 0], [0, 8.35, 0], [0, 0, 7.9]], "born_charges_e": [{"site": "Ca", "mean": 2.93, "tensor": [[3.27, 0, 0.08], [0, 2.41, 0], [0.05, 0, 3.11]]}, {"site": "Rh1", "mean": 2.24, "tensor": [[1.37, 0, -0.66], [0, 2.91, 0], [-0.38, 0, 2.44]]}, {"site": "Rh2", "mean": 2.16, "tensor": [[2.03, 0, -0.93], [0, 2.79, 0], [-0.88, 0, 1.65]]}, {"site": "O1", "mean": -2.1, "tensor": [[-1.82, 0, 0.18], [0, -2.4, 0], [-0.07, 0, -2.07]]}, {"site": "O2", "mean": -1.65, "tensor": [[-1.94, 0, -0.22], [0, -2.0, 0], [-0.18, 0, -1.02]]}, {"site": "O3", "mean": -2.06, "tensor": [[-1.98, 0, -0.18], [0, -2.23, 0], [-0.11, 0, -1.96]]}, {"site": "O4", "mean": -1.52, "tensor": [[-0.93, 0, 0.01], [0, -1.49, 0], [0.41, 0, -2.15]]}], "infrared_active_frequencies_cm-1": [97, 102, 134, 142, 153, 179, 185, 197, 217, 224, 247, 250, 267, 275, 388, 423, 478, 481, 487, 493, 496, 502, 531, 536, 537, 552, 570, 571, 584, 604, 646, 647], "permittivity_that_each_adds": [0.03, 0.01, 0.01, 0.05, 0.0, 0.56, 0.11, 0.01, 0.05, 0.02, 0.84, 0.7, 0.3, 0.05, 0.01, 0.01, 0.52, 0.03, 0.0, 0.15, 0.11, 0.09, 0.38, 0.34, 0.05, 0.09, 0.0, 0.0, 0.01, 0.36, 0.0, 0.1], "other_optical_frequencies_cm-1": [100, 100, 108, 139, 156, 157, 162, 168, 169, 179, 190, 195, 197, 212, 218, 232, 236, 263, 263, 278, 279, 292, 307, 437, 448, 464, 467, 481, 482, 488, 490, 494, 494, 501, 503, 512, 515, 522, 528, 537, 540, 549, 572, 574, 596, 598, 599, 651, 662], "highest_polar_longitudinal_frequency_cm-1": 668}, "ground_state": {"method": "r²SCAN", "program": "dft", "energy_above_hull_meV_per_atom": 0, "magnetic_order": "none"}, "notes_on_the_results": {"notes": ["The k-mesh may be coarse for the vibrations. It wasn't refined further, since a small error in their forces would change the static permittivity by under 4%.", "The least direct gap is only 1.23 eV in r²SCAN, whose gaps are usually too narrow, so the electronic permittivity and the figures that grow with it may be too large. In our tests r²SCAN's ε∞ was 7% above measurement in GaAs, but 29% in Cu₂O, whose band edge has d states.", "Of the 5.00 that the ions add to the mean permittivity, 0.84 comes from the vibration at 247 cm⁻¹ (kinetic energy 76% Ca and 14% O), 0.70 from that at 250 cm⁻¹ (63% Ca, 25% O and 13% Rh) and 0.56 from that at 179 cm⁻¹ (84% Ca and 14% Rh). The polar vibrations' mean frequency, weighted by what each adds and taken over inverse squares, is 285 cm⁻¹. That leaves out those under 179 cm⁻¹, which together add only 0.10.", "The lowest optical vibration's kinetic energy is 75% Rh and 20% O, and the highest one's 92% O.", "The structure's symmetry forbids piezoelectricity."]}, "run_times": {"this_property": ["r²SCAN DFPT Γ-point phonons, permittivity and Born charges with their ground state (28 atoms, 84 k-points, further k-points of its own for the field's response): 1.9 min on 16 vCPUs (AMD EPYC)."]}}